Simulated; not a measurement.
{"formula": "La3Pd7Au2", "space_group": "R-3m", "property": "Mössbauer parameters", "of": {"nucleus": "197Au"}, "method": {"name": "r²SCAN", "program": "dft", "known_error": "Those of linear gold(I) were 11 to 38% too small, and those of square-planar gold(III) up to 1.9 mm/s off, most of all where the measured one is near zero."}, "notes": ["Spin–orbit coupling is left out, which can move the gradients at and beside Au. In our tests it moved some heavy elements' by next to nothing, and Bi's in Bi₂Se₃ by over half.", "The line was fitted to shifts from −1.47 to +2.45 mm/s, so one outside that range may be further off."], "values": {"sites": {"Au": {"isomer_shift_mm_per_s": null, "quadrupole_splitting_mm_per_s": -2.97, "Vzz_1e21_V_per_m2": -28.0, "asymmetry": 0, "Vzz_axis": "along c"}}}, "structure": {"cell": {"a": 5.502, "c": 27.059}, "sites": [["La", "3a", 0, 0, 0], ["La", "6c", 0, 0, 0.1382], ["Pd", "3b", 0, 0, 0.5], ["Pd", "18h", 0.1653, 0.8347, 0.2484], ["Au", "6c", 0, 0, 0.3334]], "relaxed_in": "r²SCAN", "starting_structure": "a calculated one from the Alexandria database"}, "ground_state": {"method": "r²SCAN", "program": "dft", "energy_above_hull_meV_per_atom": 47, "magnetic_order": "none"}, "notes_on_the_results": {"notes": ["The parameters are for atoms at rest. Velocities are for the γ ray of 77.3 keV. The splitting has the sign of eQVzz, for the ground level's tabulated quadrupole moment Q of +547 mb (Stone, IAEA, INDC(NDS)-0833, 2021).", "At Au the isomer shift comes out as +3.93 mm/s.", "By Löwdin's projections in the DFT code, Au's d orbitals hold 9.65 electrons, and dxy + dx²−y² − (dxz + dyz)/2 − dz² is +0.01, with z along the axis of Vzz. These counts move charge from anions to cations, so they compare only between sites with like neighbours, and to about 0.03 electron. A positive imbalance makes Vzz more positive, but uneven p orbitals, which aren't counted, often outweigh it.", "The isomer shift is against a source in Pt, from the density at the nucleus by a straight line that is fitted to the measured shifts of 12 sites. It misses those by nearly a fifth of their range, so the shift isn't given as a value."]}, "run_times": {"this_property": ["r²SCAN single point with electric field gradients (12 atoms, 864 k-points): 3.0 min on 4 vCPUs (Intel Xeon).", "r²SCAN single point with electric field gradients on a coarser k-mesh as a check (12 atoms, 400 k-points): 1.7 min on 4 vCPUs (Intel Xeon).", "r²SCAN single point (12 atoms, 400 k-points): 69 s on 4 vCPUs (Intel Xeon).", "Together these used 24 vCPU-minutes."]}}